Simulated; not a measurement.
{"material": "amorphous Ta₇₁Hf₂₉ oxide", "nominal_atomic_percent": {"Hf": 8.64, "O": 70.19, "Ta": 21.16}, "how_its_cells_were_made": "The learned potential PET-MAD-S 1.6 cooled 6 melts of about 104 atoms (starting temperature 4200 to 4500 K) at 92 to 99 K/ps, with its pressure corrected to DFT's, to 45% of their starting temperature, and then to 300 K in a few ps. VASP, in r²SCAN+rVV10 without spin, then relaxed each glass's atoms and volume at 0 K. Springs kept the hot anions from pairing. So fast a quench leaves more disorder than a real glass has, and the composition may really crystallise or unmix.", "cell": "Number 6 of 6. One cell's values scatter about the glass's.", "atoms_in_the_cell": {"Hf": 9, "O": 73, "Ta": 22}, "structure": {"method": "A learned potential's quench, last relaxed in r²SCAN+rVV10 by our DFT code.", "cubic_cell_side_angstrom": 11.359, "positions_angstrom": {"Hf": [[8.65, 9.67, 6.41], [10.67, 0.54, 10.79], [5.98, 3.69, 7.21], [1.04, 6.2, 5.18], [7.42, 5.23, 1.6], [0.64, 6.38, 8.72], [2.61, 1.32, 10.89], [3.32, 4.52, 8.99], [3.94, 7.37, 2.91]], "O": [[9.32, 5.13, 0.86], [5.39, 4.78, 9.13], [9.24, 0.43, 9.3], [4.66, 1.32, 10.88], [8.46, 5.38, 9.23], [2.72, 6.55, 9.31], [1.12, 2.11, 3.53], [0.26, 10.28, 2.5], [2.89, 4.02, 10.87], [1.16, 8.58, 8.72], [10.37, 2.98, 4.71], [2.85, 1.73, 5.29], [3.27, 2.38, 9.07], [10.19, 3.04, 2.25], [1.6, 6.7, 6.98], [3.73, 6.04, 1.45], [5.29, 7.47, 4.56], [6.61, 5.61, 6.76], [6.53, 7.42, 8.83], [9.51, 10.11, 4.7], [10.33, 9.82, 10.89], [8.79, 0.75, 3.37], [8.04, 9.75, 2.01], [7.93, 2.96, 6.86], [10.6, 4.89, 7.15], [2.49, 6.84, 4.13], [10.54, 2.23, 6.9], [10.73, 7.38, 5.4], [7.28, 4.17, 11.09], [5.18, 3.56, 1.01], [1.45, 4.51, 8.41], [8.21, 0.22, 6.72], [11.03, 4.73, 9.91], [1.42, 4.42, 1.84], [9.73, 0.25, 1.23], [5.85, 5.32, 2.92], [2.9, 11.22, 2.96], [3.69, 3.72, 3.25], [1.16, 4.19, 4.93], [9.46, 2.96, 8.92], [6.55, 9.13, 6.92], [9.58, 2.39, 11.33], [2.44, 9.21, 6.65], [0.97, 0.5, 0.54], [2.64, 0.17, 7.76], [10.88, 5.69, 3.5], [2.88, 2.14, 1.4], [4.46, 9.17, 8.87], [1.49, 2.51, 7.17], [6.76, 9.2, 10.85], [8.5, 9.24, 8.56], [7.49, 3.32, 2.56], [0.66, 2.02, 9.83], [5.4, 8.59, 2.04], [5.06, 1.61, 3.31], [6.71, 2.52, 9.15], [6.7, 6.63, 0.18], [4.41, 7.16, 7.05], [7.2, 1.39, 0.72], [7.89, 7.02, 2.41], [2.63, 8.63, 2.0], [5.94, 3.57, 5.19], [10.38, 7.34, 9.38], [10.59, 9.61, 7.15], [6.69, 11.3, 8.85], [0.65, 0.18, 5.84], [0.33, 10.89, 9.04], [8.76, 5.18, 4.89], [9.98, 8.31, 2.91], [8.05, 7.79, 5.36], [3.93, 3.85, 7.14], [5.31, 1.67, 7.05], [3.0, 10.75, 0.05]], "Ta": [[6.41, 9.47, 8.99], [9.75, 10.27, 2.85], [3.14, 8.07, 8.04], [9.4, 3.91, 6.08], [9.44, 7.02, 4.14], [9.36, 4.16, 10.6], [6.79, 5.89, 9.76], [8.77, 1.81, 1.89], [7.0, 8.43, 1.26], [6.16, 7.34, 6.14], [10.36, 9.19, 9.16], [0.18, 3.92, 3.14], [5.7, 3.49, 3.42], [3.48, 1.81, 7.24], [3.26, 4.26, 1.32], [1.99, 10.32, 1.6], [0.68, 2.04, 5.51], [1.11, 10.39, 7.35], [8.04, 1.28, 8.23], [3.19, 1.69, 3.33], [0.03, 3.16, 8.47], [6.08, 2.41, 11.04]]}}, "density": {"method": "The volume that VASP's r²SCAN+rVV10 gave after the learned potential's quench.", "known_error": "It was 4% from the measured density (root mean square) in 45 oxide glasses and dense films.", "g_per_cm3": 7.65}, "thermal_conductivity": {"method": "Calculated by the harmonic theory of Allen and Feldman, in r²SCAN+rVV10 without spin, by our plane-wave PAW DFT code. That relaxed the cell's atoms again at its volume, to 0.003 eV/Å, and found its force constants by perturbation theory, at 500 eV and Γ. They were interpolated to 4×4×4 wavevectors, with the long-ranged forces of the Born charges. A mode's diffusivity sums its couplings to the others by the heat flux, and we gave that sum's delta function a Gaussian's standard deviation of 1.1 meV, which is four spacings of the lower half of the modes. The modes have Bose–Einstein statistics, and the structure is frozen at every temperature. Anharmonicity, the long free paths of sound waves, any electrons' heat and a film's interfaces are left out.", "known_error": "It usually reads low, and it failed its check on films. For about 55 bulk oxide glasses at room temperature, it gave a median 0.8 of the measured value, and 0.65 to 1.1 for eight in ten. About a quarter of those were measured as diffusivities, which we multiplied by our own heat capacities. For 19 oxide and nitride films the median was 0.8 too, but that range was 0.5 to 1.6, and it predicted the changes between one laboratory's films no better than assuming none. In–Zn and In–Ga–Zn oxides read 0.45 to 0.75, and no oxide of Hf or Zr could be checked. Other temperatures are nearly unchecked, and the cold values can be much lower still, as Si₃N₄'s was at 100 K.", "cautions": ["Some of these results are doubtful; see the notes after them."], "at_300_k_w_per_m_k": 0.667, "along_x_y_and_z_at_300_k_w_per_m_k": [0.738, 0.628, 0.636], "by_temperature_w_per_m_k": {"100 K": 0.341, "150 K": 0.46, "200 K": 0.55, "250 K": 0.617, "300 K": 0.667, "400 K": 0.733, "500 K": 0.772, "600 K": 0.796}, "notes_on_the_results": {"cautions": ["In this cell, some interpolated modes away from Γ are imaginary, and are left out."]}}, "dielectric_response": {"method": "Perturbation theory in r²SCAN+rVV10 by our DFT code, on a shifted 2×2×2 mesh, with the ions' part from the harmonic modes at Γ. One soft mode can dominate that part in a cell.", "known_error": "These weren't themselves checked against measurements. In 356 oxide cells both constants were a median 2% above those of a method in VASP, whose static constant erred by about 25% against measured oxides. That one was 1.6 to 1.8 times too high for five of nine films with much La or Zr, and only 0.4 to 0.6 of the four highest measured constants, those of Nb₂O₅, SrTa₂O₆, LaLuO₃ and a bismuth borate.", "electronic_dielectric_constant": 4.09, "static_dielectric_constant": 20.3, "mean_born_charges_e": {"Hf": 5.26, "O": -2.41, "Ta": 5.85}}, "run_times": ["r²SCAN+rVV10 relaxation, perturbation theory with a field and Allen–Feldman sums in our DFT code (104 atoms): 793 s on 16 vCPUs (AMD EPYC)."]}